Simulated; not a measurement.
{"series": "Binding of SO₄²⁻, to give Bi(III) with n × sulfate, at a net charge of +3 − 2n", "what_changes": "the number of ligands, n", "about": "These values are gathered from the members' own records, and the series may have further members that aren't given here. A pair of members is compared in the methods that have both. The methods disagree on it if two put it in opposite orders, each by more than any stated margin, and it's otherwise too close to tell if one is within that margin. Signs are counted likewise. A percentage is null where the mean size is within the margin. Agreement between methods doesn't show that they're right.", "quantities": [{"quantity": "log₁₀ K of binding, with 12 outer waters", "methods_and_checks": ["Single points in def2-TZVPD and SMD water, with any CCSD(T) in a local approximation (DLPNO) and near its basis limit, on B3LYP-D4's structures and vibrations of the lowest forms that a learned potential proposed, at 25 °C. Any CCSD(T) has ωB97M-V's outer waters. All methods share their arrangements, which scatter by about 6 kJ/mol a solute, so small differences between members may be chance. Against 553 binding constants that were measured, or follow from measured constants, ωB97M-V's values with 12 outer waters were 2.5 powers of ten off on average (50% of their mean size), with a mean error of +1.8. The other methods' average misses were: PBE0-D3(BJ) 3.3, r²SCAN-D4 2.9, CCSD(T) 2.5 (on 131). Between like-charged cases that differ only in the ion or the ligand, the 2741 changes were off by 67% of their measured mean size, and 92% of the 1754 of a power of ten or more had the right sign. Within one oxidation state, the 2708 changes were off by 67% of their measured mean size, and 92% of the 1736 of a power of ten or more had the right sign. The check of ωB97M-V, whose marks were 2 powers of ten, 50% and 85%, was missed."], "members": [{"member": "n = 1", "note": "[Bi(H₂O)₈]³⁺ + SO₄²⁻ ⇌ [Bi(SO₄)(H₂O)₆]⁺ + 2 H₂O.", "ωB97M-V": 5.5, "PBE0-D3(BJ)": 8.3, "r²SCAN-D4": 6.1, "CCSD(T)": 8.7}, {"member": "n = 2", "note": "[Bi(SO₄)(H₂O)₆]⁺ + SO₄²⁻ ⇌ [Bi(SO₄)₂(H₂O)₆]⁻.", "ωB97M-V": 4.3, "PBE0-D3(BJ)": 3.3, "r²SCAN-D4": 3.5}], "agreement": {"margin": 0.5, "all methods": {"on_each_member's_sign": {"agree": 2, "disagree": 0}, "on_each_pair's_order": {"agree": 1, "disagree": 0}}, "PBE0-D3(BJ) against ωB97M-V": {"on_each_member's_sign": {"agree": 2, "disagree": 0}, "on_each_pair's_order": {"agree": 1, "disagree": 0}, "mean_difference": 0.9, "mean_absolute_difference_as_percent_of_the_mean_size": 38.8, "mean_absolute_difference_in_changes_between_members_as_percent_of_their_mean_size": 316.7}, "r²SCAN-D4 against ωB97M-V": {"on_each_member's_sign": {"agree": 2, "disagree": 0}, "on_each_pair's_order": {"agree": 1, "disagree": 0}, "mean_difference": -0.1, "mean_absolute_difference_as_percent_of_the_mean_size": 14.3, "mean_absolute_difference_in_changes_between_members_as_percent_of_their_mean_size": 116.7}}}, {"quantity": "log₁₀ K of binding, with no outer waters", "methods_and_checks": ["Single points in def2-TZVPD and SMD water, with any CCSD(T) in a local approximation (DLPNO) and near its basis limit, on B3LYP-D4's structures and vibrations of the lowest forms that a learned potential proposed, at 25 °C. Each species' form was chosen by ωB97M-V, allowing for outer waters, and so needn't be its lowest without them, or in another method. Against 553 binding constants that were measured, or follow from measured constants, ωB97M-V's values with no outer waters were 9.3 powers of ten off on average (185% of their mean size), with a mean error of +9.3. The other methods' average misses were: PBE0-D3(BJ) 10.0, r²SCAN-D4 10.1, LC-ωPBE-D3(BJ) 10.4, CCSD(T) 9.1 (on 188). Between like-charged cases that differ only in the ion or the ligand, the 2741 changes were off by 121% of their measured mean size, and 93% of the 1754 of a power of ten or more had the right sign. Within one oxidation state, the 2708 changes were off by 120% of their measured mean size, and 93% of the 1736 of a power of ten or more had the right sign. The check of ωB97M-V, whose marks were 2 powers of ten, 50% and 85%, was missed."], "members": [{"member": "n = 1", "note": "[Bi(H₂O)₈]³⁺ + SO₄²⁻ ⇌ [Bi(SO₄)(H₂O)₆]⁺ + 2 H₂O.", "ωB97M-V": 13.6, "PBE0-D3(BJ)": 15.5, "r²SCAN-D4": 14.9, "LC-ωPBE-D3(BJ)": 14.6, "CCSD(T)": 16.8}, {"member": "n = 2", "note": "[Bi(SO₄)(H₂O)₆]⁺ + SO₄²⁻ ⇌ [Bi(SO₄)₂(H₂O)₆]⁻.", "ωB97M-V": 9.6, "PBE0-D3(BJ)": 10.0, "r²SCAN-D4": 11.3, "LC-ωPBE-D3(BJ)": 8.9}], "agreement": {"margin": 0.5, "all methods": {"on_each_member's_sign": {"agree": 2, "disagree": 0}, "on_each_pair's_order": {"agree": 1, "disagree": 0}}, "PBE0-D3(BJ) against ωB97M-V": {"on_each_member's_sign": {"agree": 2, "disagree": 0}, "on_each_pair's_order": {"agree": 1, "disagree": 0}, "mean_difference": 1.15, "mean_absolute_difference_as_percent_of_the_mean_size": 9.9, "mean_absolute_difference_in_changes_between_members_as_percent_of_their_mean_size": 37.5}, "r²SCAN-D4 against ωB97M-V": {"on_each_member's_sign": {"agree": 2, "disagree": 0}, "on_each_pair's_order": {"agree": 1, "disagree": 0}, "mean_difference": 1.5, "mean_absolute_difference_as_percent_of_the_mean_size": 12.9, "mean_absolute_difference_in_changes_between_members_as_percent_of_their_mean_size": 10.0}, "LC-ωPBE-D3(BJ) against ωB97M-V": {"on_each_member's_sign": {"agree": 2, "disagree": 0}, "on_each_pair's_order": {"agree": 1, "disagree": 0}, "mean_difference": 0.15, "mean_absolute_difference_as_percent_of_the_mean_size": 7.3, "mean_absolute_difference_in_changes_between_members_as_percent_of_their_mean_size": 42.5}}}, {"quantity": "the product's shortest bond from the centre to that ligand, in Å", "methods_and_checks": ["B3LYP-D4 in C-PCM water, with no outer waters. Each species' form was chosen by ωB97M-V, allowing for outer waters, and so needn't be its lowest without them, or in another method."], "members": [{"member": "n = 1", "note": "In [Bi(SO₄)(H₂O)₆]⁺.", "B3LYP-D4": 2.311}, {"member": "n = 2", "note": "In [Bi(SO₄)₂(H₂O)₆]⁻.", "B3LYP-D4": 2.438}]}]}